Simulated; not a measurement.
{"series": "Loss of NHMe2 from Hf(NHMe2)Z4 as a neutral molecule, in the gas", "what_changes": "the ligand Z, which stays", "about": "These values are gathered from the members' own records, and the series may have further members that aren't given here. A pair of members is compared in the methods that have both. The methods disagree on it if two put it in opposite orders, each by more than any stated margin, and it's otherwise too close to tell if one is within that margin. Signs are counted likewise. A percentage is null where the mean size is within the margin. Agreement between methods doesn't show that they're right.", "quantities": [{"quantity": "the reaction's enthalpy at 298 K, in kJ/mol", "methods_and_checks": ["Single points, in Gaussian bases, on PBE0-D3(BJ) structures, with shared vibrational and spin–orbit terms. CCSD(T) is in a triple-zeta basis, with MP2's correction to quadruple zeta. A member may never have been made. The check that follows covers only the members that are marked as within it. On 25 measured binding enthalpies of neutral ligands (mostly CO on transition metals, and amines and ethers on group 13), ωB97M-V is off by a mean of 13 kJ/mol (12%), and misses the marks that were set beforehand."], "members": [{"member": "HfF4(NHMe2) (Z = F)", "ωB97M-V": 116.6, "PBE0-D3(BJ)": 108.5, "r²SCAN-D4": 112.7, "ωB97M(2)": 119.9, "CCSD(T)": 119.1}, {"member": "HfCl4(NHMe2) (Z = Cl)", "ωB97M-V": 109.9, "PBE0-D3(BJ)": 103.8, "r²SCAN-D4": 101.2, "ωB97M(2)": 113.1, "CCSD(T)": 112.1}, {"member": "Hf(NMe2)4(NHMe2) (Z = NMe2, dimethylamido)", "ωB97M-V": 63.0, "PBE0-D3(BJ)": 54.5, "r²SCAN-D4": 54.8, "ωB97M(2)": 62.4}, {"member": "Hf(OMe)4(NHMe2) (Z = OMe, methoxo)", "ωB97M-V": 77.0, "PBE0-D3(BJ)": 69.1, "r²SCAN-D4": 74.2, "ωB97M(2)": 78.8, "CCSD(T)": 77.3}], "agreement": {"margin": 4.0, "all methods": {"on_each_member's_sign": {"agree": 4, "disagree": 0}, "on_each_pair's_order": {"agree": 6, "disagree": 0}}, "PBE0-D3(BJ) against ωB97M-V": {"on_each_member's_sign": {"agree": 4, "disagree": 0}, "on_each_pair's_order": {"agree": 6, "disagree": 0}, "mean_difference": -7.65, "mean_absolute_difference_as_percent_of_the_mean_size": 8.3, "mean_absolute_difference_in_changes_between_members_as_percent_of_their_mean_size": 3.8}, "r²SCAN-D4 against ωB97M-V": {"on_each_member's_sign": {"agree": 4, "disagree": 0}, "on_each_pair's_order": {"agree": 6, "disagree": 0}, "mean_difference": -5.9, "mean_absolute_difference_as_percent_of_the_mean_size": 6.4, "mean_absolute_difference_in_changes_between_members_as_percent_of_their_mean_size": 11.4}, "ωB97M(2) against ωB97M-V": {"on_each_member's_sign": {"agree": 4, "disagree": 0}, "on_each_pair's_order": {"agree": 6, "disagree": 0}, "mean_difference": 1.92, "mean_absolute_difference_as_percent_of_the_mean_size": 2.4, "mean_absolute_difference_in_changes_between_members_as_percent_of_their_mean_size": 6.8}, "CCSD(T) against ωB97M-V": {"on_each_member's_sign": {"agree": 3, "disagree": 0}, "on_each_pair's_order": {"agree": 3, "disagree": 0}, "mean_difference": 1.67, "mean_absolute_difference_as_percent_of_the_mean_size": 1.6, "mean_absolute_difference_in_changes_between_members_as_percent_of_their_mean_size": 5.6}}}, {"quantity": "the length of the bond that breaks, in Å", "methods_and_checks": ["Relaxed in PBE0-D3(BJ), in the DFT code. On 33 measured gas-phase bond lengths, PBE0-D3(BJ) is off by a mean of 0.009 Å (0.5%), and passes the marks that were set beforehand."], "members": [{"member": "HfF4(NHMe2) (Z = F)", "PBE0-D3(BJ)": 2.413}, {"member": "HfCl4(NHMe2) (Z = Cl)", "PBE0-D3(BJ)": 2.419}, {"member": "Hf(NMe2)4(NHMe2) (Z = NMe2, dimethylamido)", "PBE0-D3(BJ)": 2.528}, {"member": "Hf(OMe)4(NHMe2) (Z = OMe, methoxo)", "PBE0-D3(BJ)": 2.428}]}]}